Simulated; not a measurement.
{"formula": "ScZrSnC", "space_group": "P6_3mc", "property": "orbital make-up of the electronic states", "method": {"name": "r²SCAN, with Löwdin's projections of the states", "program": "our DFT code", "known_error": "In our tests on 61 crystals, our DFT code and VASP agreed within 0.05 eV on a centre and 1 point on a share nine times in ten, but another choice of orbitals often changes a share by 10 to 60% of itself, and typically moves a centre by 0.1 eV, or by 0.3 for an early metal's d and 0.7 for a metal's p."}, "notes": ["Our DFT code projects the states on free atoms' orbitals, made orthogonal by Löwdin's method, and our own script averages over energy, so counts and shares are approximate.", "A shell's centre is the mean energy of the middle 80% of its filled states, over all its element's atoms, and its marks are the means around their 10% and 90% points. Its count includes its share of the bonds, so a formally empty shell has one too.", "Energies are from the Fermi level, and states are counted down to −17 eV. A shell may have gaps between its marks, so its centre is a mean and needn't be a level. Weight in a distant band can pull a mark far out, and the centre too.", "Densities of states are of both spins, and are converged to about 5%, except beside narrow peaks and in dips. Those at the Fermi level are averaged over about 0.1 eV, so beside a steep edge they take in its tail.", "The rest of the states lies in shells that aren't named, such as most elements' outer s, or in no orbital, as between the atoms. Most metals' empty p shells aren't projected on, so their neighbours' counts and shares take in part of that weight.", "The d shell of Sc is wide enough to take in part of the neighbours' states, so its weight in the filled states and at the Fermi level can be too high.", "These states are calculated without spin–orbit coupling, which would split Sn 5p.", "The remaining notes are on the crystal's structure and ground state.", "r²SCAN puts grey tin, the reference for Sn, about 0.1 eV per atom too far below white tin, the metal (against the real difference in Mehl et al., arXiv:2010.07168). So a metal's formation energy can be about 0.1 eV too high for each Sn atom, as our fit to measured intermetallics also finds, with a wide scatter. That changes its energy above the hull only where elemental Sn is a competing phase."], "structure": {"cell": {"a": 3.375, "c": 14.7}, "sites": [["Sc", "2b", "1/3", "2/3", 0], ["Zr", "2b", "1/3", "2/3", 0.333], ["Sn", "2b", "1/3", "2/3", 0.6677], ["C", "2a", 0, 0, 0.4158]], "relaxed_in": "r²SCAN", "starting_structure": "a calculated one from the Open Quantum Materials Database"}, "values": {"filled_shells": {"Sc 3d": {"electrons_per_atom": 1.8, "centre_eV": -2.19, "lower_mark_eV": null, "upper_mark_eV": -0.4}, "Zr 4d": {"electrons_per_atom": 2.9, "centre_eV": null, "lower_mark_eV": null, "upper_mark_eV": -0.5}, "Sn 5s": {"electrons_per_atom": 1.5, "centre_eV": -7.3, "lower_mark_eV": -9.5, "upper_mark_eV": -3.4}, "Sn 5p": {"electrons_per_atom": 2.8, "centre_eV": -2.62, "lower_mark_eV": null, "upper_mark_eV": -1.1}, "C 2p": {"electrons_per_atom": 3.4, "centre_eV": -2.75, "lower_mark_eV": -4.0, "upper_mark_eV": -1.8}}, "states_at_the_fermi_level_per_eV_per_atom": 0.25, "mean_states_per_eV_per_atom_in_ranges_from_the_fermi_level": {"−1.5 to 0 eV": 0.33, "−0.3 to 0 eV": 0.27, "0 to 0.3 eV": 0.27, "0 to 1.5 eV": 0.39}, "shares_at_the_fermi_level_percent": {"Zr 4d": 44, "Sc 3d": 33, "Sn 5p": 13, "C 2p": 4, "Sn 5s": 2, "the rest": 4}, "states_at_the_fermi_level_per_eV_per_atom_of_its_element": {"Sc 3d": 0.32, "Zr 4d": 0.44, "Sn 5s": 0.018, "Sn 5p": 0.13, "C 2p": 0.041}}, "ground_state": {"method": "r²SCAN", "program": "our DFT code", "energy_above_hull_meV_per_atom": 7, "magnetic_order": "none"}, "notes_on_the_results": {"notes": ["Part of Zr 4d lies far down, among the s bands, which pull its lower mark down to −7.5 eV, and can pull its centre too, which comes out at −2.61 eV, so neither is given as a value.", "Part of Sc 3d lies far down, among the s bands, which pull its lower mark down to −7.0 eV, so that isn't given as a value.", "Part of Sn 5p lies far down, among the s bands, which pull its lower mark down to −6.5 eV, so that isn't given as a value.", "Within 1.5 eV of the Fermi level the density of states, per eV and atom and averaged over about 0.1 eV, is highest (1.13) at the lower end of that range. Within 1.5 eV of the Fermi level it is lowest (0.18) at −1.10 eV."]}, "run_times": {"this_property": ["Our DFT code, r²SCAN single point with density of states (8 atoms, 432 k-points, 2,420-point k-mesh for the density of states): 55 s on 4 vCPUs (AMD EPYC)."]}}